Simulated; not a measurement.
{"title": "GaCl₃(g) → GaCl₂* + Cl*, at neighbouring atoms of two dimers in one row (bare Si and bare Ge) on otherwise H-covered Si(001)-2×1", "sort": "dissociative adsorption", "process": "epitaxy on Si from the vapour, or its doping, pretreatment or contamination", "equation": "GaCl₃(g) → GaCl₂* + Cl*", "surface": "H-covered Si(001)-2×1: rows of dimers, eight to a cell. Each dangling bond bears H, except at the reacting site. The site is neighbouring atoms of two dimers in one row (Si and Ge), which are bare. What it costs to uncover a site isn't counted. In the equation, * marks a group on the surface.", "molecules": ["gallium trichloride"], "series": [{"series": "dissociative adsorption, as the reaction changes (crystal: Si; face: (001)-2×1; cover of the other sites: H; at neighbouring atoms of two dimers in one row (bare Si and bare Ge))", "what_changes": "the reaction", "here": "GaCl₃(g) → GaCl₂* + Cl*"}, {"series": "dissociative adsorption, as the site changes (reaction: GaCl₃(g) → GaCl₂* + Cl*; crystal: Si; face: (001)-2×1; cover of the other sites: H; site's atoms: Si and Ge)", "what_changes": "the site", "here": "at neighbouring atoms of two dimers in one row (bare Si and bare Ge)"}, {"series": "dissociative adsorption, as the site's atoms change (reaction: GaCl₃(g) → GaCl₂* + Cl*; crystal: Si; face: (001)-2×1; cover of the other sites: H; site: neighbouring atoms of two dimers in one row)", "what_changes": "the site's atoms", "here": "at neighbouring atoms of two dimers in one row (bare Si and bare Ge)"}], "method": {"slab": "The slab has 7 atomic layers, and was built at the bulk's r²SCAN+rVV10 lattice constants. Its lowest two layers are held, as is the underside's ending of H. The top's reconstruction and cover were chosen, and weren't tested against others. For this record DFT relaxed all but the 64 held atoms of the slab's 158 (GeSi₁₁₁H₄₆), in a periodic cell of 15.37 by 15.37 Å at 90° (2.36 nm²) that is 27.5 Å high.", "dft": "Plane-wave PAW DFT in our DFT code, with a cutoff of 510 eV (around which the plane waves fade out), the single k-point (0.25, 0.25), Gaussian smearing of 0.02 eV and a dipole correction. Each gas is one molecule in a box, at the same cutoff. Structures were converged on r²SCAN+rVV10's own forces, to 0.03 eV/Å unless a doubt says otherwise, by our optimiser, in which a learned potential only chooses the next point. Each energy is then a single point with a search for lower electronic states, magnetic ones included. The values in HSE06-D3(BJ), rev-vdW-DF2 and RPBE are such single points on r²SCAN+rVV10's structures, and not those methods' own minima or saddles. RPBE has no dispersion term, so can put a state that dispersion binds, as it does a large adsorbed molecule, far too high.", "search": "Paths were searched with the potential PET-MAD (PET-MAD-S 1.6, learned from r²SCAN without spin), with D3(BJ) added. From 2 choices of reacting atoms it relaxed 100 poses with the bonds half made, tried to climb from 8 of them to saddles, and drove the bonds from 10 other starts, and found 11 paths, repeats included. The choices were of these sorts: GaCl₂ goes to the Si atom and Cl to the Ge atom; GaCl₂ goes to the Ge atom and Cl to the Si atom. DFT puts this surface lowest with opposed spins on its two bare atoms, but the potential knows no spin and searched on the closed shell's structure, so a radical's route could have been missed. One of the lowest paths was then tried in DFT. A lower path, or another reaction altogether, may exist. Any barrier between the gas and the path's start wasn't searched for in DFT.", "zero_point_terms": "They are harmonic, from the vibrations of 13 atoms at and around the reacting bonds, with all the others held. Each is for r²SCAN+rVV10's own states, and needn't suit a method whose value is between others."}, "known_errors": ["This sort of step missed our check against measurements. Against 3 measured activation energies of hydrides' and HCl's sticking on Si(001) and Ge(001), with zero-point terms added and the lowest of our mechanisms for each, r²SCAN+rVV10 was off by 0.33 eV on average (98% of their mean size), and too low in each. On the same structures the error was 0.26 eV (77%) in HSE06-D3(BJ), 0.21 eV (62%) in rev-vdW-DF2, 0.19 eV (57%) in RPBE. An apparent activation energy of sticking is only a rough measure of the saddle's energy from the gas.", "In 94 random steps of this kind, a second search with two to four times the tries found a path more than 0.1 eV lower, or one with no barrier, in 6, where barriers averaged 1.0 eV. Six slower ones hadn't ended, and neither search can find a mechanism that wasn't among its routes.", "On our structures, mostly of non-metals, VASP's single points repeated 133 of r²SCAN+rVV10's barriers to 0.008 eV on average (1% of their mean size), and 159 reaction energies to 0.012 eV (1%). A finer k-mesh moved such values by under 0.01 eV on average (under 1%), and by 0.17 eV at most.", "Energies are electronic ones, extrapolated to no smearing, with no zero-point, thermal or entropy terms and no spin–orbit coupling. They hold for this slab and coverage, and the slab's size wasn't varied for this case."], "doubts": ["Some of these results are doubtful; see the notes after them."], "reacting_bonds": {"site_and_mechanism": "GaCl₂ goes to the Ge atom and Cl to the Si atom", "bonds_to_form": ["Ga159–Ge15", "Cl160–Si11"], "bonds_to_break": ["Ga159–Cl160"]}, "outcome": "No barrier was found along this path. DFT followed it downhill to the reacted state. It starts 0.19 eV below the reactants apart, with the gas's nearest atom 3.6 Å from one of the surface's.", "values": [{"quantity": "barrier from the path's start to its end", "definition": "No saddle was found, in r²SCAN+rVV10. The other methods didn't test that.", "eV": {"r²SCAN+rVV10": 0.0}}, {"quantity": "reaction energy", "definition": "The energy of the path's end less that of the reactants apart. It's negative where the step releases energy. The product is the minimum in which this path ends, and may not be the lowest.", "eV": {"r²SCAN+rVV10": -2.85, "HSE06-D3(BJ)": -3.05, "rev-vdW-DF2": -2.81, "RPBE": -2.08}, "agreement": "The slab's 3 methods with dispersion agree on the sign, and span 0.24 eV, or 8% of r²SCAN+rVV10's value. RPBE, without dispersion, has the same sign as r²SCAN+rVV10.", "zero_point_term_to_add_eV": {"r²SCAN+rVV10": 0.03}}], "states": {"about": "All of these are r²SCAN+rVV10's, unless a key names another method. An atom's number is its place in the cell, and a bonded neighbour is any atom within about 1.3 times the sum of the covalent radii, which at a saddle can be a mere contact. Energies count from the surface before the step, with any arriving gas far away. Stiff vibrations are the harmonic ones above 1300 cm⁻¹, of the atoms around the reacting bonds alone. Bader's charges are left out where their basins were doubtful, and on a slab with covalent bonds between like atoms, where their signs can mislead. Löwdin's are on another scale, and are too positive by the electrons that their orbitals miss, as their mean shows. Atoms' moments are Hirshfeld's. A slab's gap and edges are those of the whole thin slab at its k-points, surface states and underside included, so they aren't the material's own. Those points omit Γ, so they can overstate even the slab's gap, and serve only to compare states. Where a molecule has no bound empty level, its LUMO is a state of its box. The dipole is the whole cell's, and is positive where its positive end is on top.", "in_order": [{"state": "the surface before the step", "is": "a minimum", "stiff_vibrations_per_cm": [2157, 2160], "bonded_neighbours_Å": {"Si11": "Si27 2.33, Si23 2.33, Si12 2.40", "Ge15": "Si31 2.39, Si27 2.39, Si16 2.46"}, "loewdin_charges_e": {"Si11": 0.03, "Ge15": -0.05, "mean of all atoms": 0.04}, "moments_muB": {"cell": 0.0, "Si11": 0.56, "Ge15": -0.52}, "gap_eV": {"r²SCAN+rVV10": 1.06, "HSE06-D3(BJ)": 1.41}, "band_edges_from_the_vacuum_eV": {"r²SCAN+rVV10": {"highest_filled": -5.13, "lowest_empty": -4.07}, "HSE06-D3(BJ)": {"highest_filled": -5.3, "lowest_empty": -3.88}}, "dipole_e_Å": 0.19}, {"state": "the arriving gas", "is": "a molecule of GaCl₃", "lengths_Å": {"Ga159–Cl160": 2.1}, "bonded_neighbours_Å": {"Ga159": "Cl160 2.10, Cl161 2.10, Cl162 2.10", "Cl160": "Ga159 2.10"}, "loewdin_charges_e": {"Ga159": 0.85, "Cl160": -0.21, "mean of all atoms": 0.05}, "homo_lumo_gap_eV": {"r²SCAN+rVV10": 5.66, "HSE06-D3(BJ)": 6.6}}, {"state": "the path's start", "is": "no minimum, but the point from which DFT's free relaxation began, as the potential's search placed it", "energy_eV": -0.19, "lengths_Å": {"Ga159–Ge15": 4.96, "Cl160–Si11": 4.1, "Ga159–Cl160": 2.1}}, {"state": "the path's end", "is": "a minimum", "energy_eV": -2.85, "lengths_Å": {"Ga159–Ge15": 2.41, "Cl160–Si11": 2.12, "Ga159–Cl160": 2.95}, "stiff_vibrations_per_cm": [2170, 2179], "bonded_neighbours_Å": {"Si11": "Cl160 2.12, Si27 2.34, Si23 2.35, Si12 2.41", "Ge15": "Si27 2.40, Si31 2.41, Si16 2.45, Ga159 2.41", "Ga159": "Cl161 2.14, Cl162 2.15, Ge15 2.41", "Cl160": "Si11 2.12"}, "loewdin_charges_e": {"Si11": 0.34, "Ge15": -0.15, "Ga159": 0.56, "Cl160": -0.18, "mean of all atoms": 0.04}, "gap_eV": {"r²SCAN+rVV10": 1.96, "HSE06-D3(BJ)": 2.42}, "dipole_e_Å": -0.43}]}, "structures": {"about": "Positions in Å of the reacting groups and the atoms that hold them, with the vacuum along +z. The slab is periodic in its plane, so two bonded atoms may be printed a cell apart. The minima and saddles are r²SCAN+rVV10's.", "the path's start": "Si11 8.42 7.67 14.92; Si12 10.82 7.68 14.99; Ge15 8.40 11.54 15.03; Si16 10.86 11.54 15.01; Si23 7.79 5.75 13.76; Si27 7.76 9.59 13.79; Si31 7.79 13.48 13.76; Ga159 7.71 10.70 19.86; Cl160 8.86 9.52 18.55; Cl161 5.77 11.28 19.30; Cl162 8.46 11.23 21.74", "the path's end": "Si11 8.43 7.72 14.90; Si12 10.83 7.69 14.98; Ge15 8.43 11.48 15.03; Si16 10.87 11.52 14.98; Si23 7.78 5.75 13.78; Si27 7.81 9.61 13.67; Si31 7.78 13.46 13.81; Ga159 7.79 10.90 17.28; Cl160 7.63 7.99 16.85; Cl161 5.81 10.98 18.10; Cl162 9.32 10.69 18.77"}, "notes_on_the_results": {"doubts": ["Off the path, the search met a minimum at -2.59 eV in r²SCAN+rVV10, in which bonds have already changed (Si11–Ga159 and Ge15–Cl162 formed, and Ga159–Cl162 parted). So there may be an easier way, and no value counts from it."]}, "run_times": ["relaxations with the learned potential PET-MAD and D3(BJ) (158 atoms): 27 s on 8 vCPUs (Intel Xeon).", "r²SCAN+rVV10 relaxation in our DFT code, with the learned potential PET-MAD choosing the steps, 7 runs (158 to 162 atoms): 55 to 621 s each on 16 vCPUs (AMD EPYC, Intel Xeon).", "r²SCAN+rVV10 single point in our DFT code, with a search for lower electronic states, 8 runs (158 to 162 atoms): 135 to 531 s each on 16 vCPUs (AMD EPYC, Intel Xeon).", "search for the step's paths with the learned potential PET-MAD and D3(BJ) (162 atoms): 3,857 s on 16 vCPUs (AMD EPYC).", "r²SCAN+rVV10 relaxation of a molecule in our DFT code, with the learned potential PET-MAD choosing the steps (4 atoms): 15 s on 8 vCPUs (AMD EPYC).", "r²SCAN+rVV10 single point of a molecule in our DFT code, with a search for lower electronic states (4 atoms): 17 s on 8 vCPUs (AMD EPYC).", "r²SCAN+rVV10 search for saddles and their ends in our DFT code, with the learned potential PET-MAD choosing the steps (162 atoms): 1,472 s on 16 vCPUs (Intel Xeon).", "rev-vdW-DF2 single point of a molecule in our DFT code, with a search for lower electronic states (4 atoms): 13 s on 8 vCPUs (AMD EPYC).", "RPBE single point of a molecule in our DFT code, with a search for lower electronic states (4 atoms): 8 s on 8 vCPUs (AMD EPYC).", "HSE06-D3(BJ) single point of a molecule in our DFT code, with a search for lower electronic states (4 atoms): 15 s on 8 vCPUs (AMD EPYC).", "rev-vdW-DF2 single point in our DFT code, with a search for lower electronic states (158 atoms): 228 s on 16 vCPUs (AMD EPYC).", "RPBE single point in our DFT code, with a search for lower electronic states (158 atoms): 155 s on 16 vCPUs (AMD EPYC).", "HSE06-D3(BJ) single point in our DFT code, with a search for lower electronic states (158 atoms): 840 s on 16 vCPUs (Intel Xeon).", "rev-vdW-DF2 single points on 2 structures in our DFT code, with a search for lower electronic states (162 atoms): 194 s on 16 vCPUs (AMD EPYC).", "RPBE single points on 2 structures in our DFT code, with a search for lower electronic states (162 atoms): 174 s on 16 vCPUs (AMD EPYC).", "HSE06-D3(BJ) single points on 2 structures in our DFT code, with a search for lower electronic states (162 atoms): 1,783 s on 16 vCPUs (AMD EPYC).", "r²SCAN+rVV10 force constants by finite differences in our DFT code, 3 runs (158 to 162 atoms): 2,383 to 3,903 s each on 16 vCPUs (AMD EPYC, Intel Xeon).", "r²SCAN+rVV10 force constants by finite differences in our DFT code (4 atoms): 50 s on 8 vCPUs (AMD EPYC)."]}